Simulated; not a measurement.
{"formula": "BaGeTe2", "space_group": "C2/c", "property": "large polarons", "method": {"name": "r²SCAN+rVV10, by Fröhlich's model and Feynman's solution of it, from the band masses, the Born charges and the vibrations at Γ, with the response to a field in r²SCAN", "program": "dft", "known_error": "In our tests on six simple semiconductors and halides, the electrons' coupling lay within 20% of the value that follows from measurements in five (listed by Devreese, arXiv:cond-mat/0004497) and was half of it in CuCl (whose measured phonon we took from memory), and holes, edges of d or f bands and compounds of Pb, Bi or Po weren't tested."}, "notes": ["Spin–orbit coupling is left out. Where an edge is made of the levels of Te, other than s levels, it can change that carrier's mass severalfold, and the other values change with the mass.", "Masses are in electron masses, at the polar phonons' energy from each band edge, and α is the Fröhlich coupling. The model leaves out short-range forces, which can trap a carrier whatever its α.", "Here k is in the reciprocal vectors of the cell that is given.", "The remaining notes are on the crystal's structure and ground state.", "The gap in r²SCAN+rVV10 is typically 20 to 30% too narrow, by our tests."], "caution": "Some of these results are doubtful; see the notes after them.", "structure": {"cell": {"a": 9.055, "b": 10.294, "c": 7.645, "beta": 121.36}, "sites": [["Ba", "4e", 0, 0.1373, 0.25], ["Ge", "4e", 0, 0.5649, 0.25], ["Te", "8f", 0.223, 0.396, 0.2202]], "relaxed_in": "r²SCAN+rVV10", "starting_structure": "a calculated one from the Alexandria database"}, "values": {"electron_frohlich_coupling": null, "electron_polaron_binding_meV": null, "electron_polaron_mass_m_e": null, "hole_frohlich_coupling": null, "hole_polaron_binding_meV": null, "hole_polaron_mass_m_e": null, "mean_longitudinal_polar_phonon_meV": null}, "ground_state": {"method": "r²SCAN+rVV10", "program": "dft", "energy_above_hull_meV_per_atom": 141, "magnetic_order": "none"}, "notes_on_the_results": {"notes": ["A polar vibration is so soft that the coupling depends on small errors in the forces. The lowest polar one lies at 18 cm⁻¹, and its kinetic energy is 55% Te, 28% Ba and 17% Ge. Adding (2.5 meV)² to the square of each vibration's energy changes the coupling by more than our limit of 8%.", "ε∞ is 8.09 and ε₀ is 26.2, and 1/ε∞ − 1/ε₀, as a mean over directions, is 0.0799. The longitudinal polar modes that screen most lie between 3 and 21 meV. One mean stands for them only roughly. Of all this, only ε∞ counts as a value.", "Electrons, at a point near k = (0.92, 0, −0.58): the conductivity mass is 0.56, and α uses ⟨√m⟩² = 0.64. Summed over the polar modes, α is 2.36, and with a mean phonon of 12 meV the length √(ħ/2mω) is 22.5 Å. The polaron is bound by 28.6 meV, and its mass is 0.98. With the band's anisotropy, the coupling is taken to add to the polaron's mass as α = 2.74 would in a round band. By direction and band, the masses run from about 0.32 to 2.0 or more, so one mass stands for them only roughly. None of these numbers for the electrons counts as a value, since they rest on that soft vibration.", "Holes, at the zone-boundary point k = (0.5, 0.5, 0): the conductivity mass is 0.34, and α uses ⟨√m⟩² = 0.54. Summed over the polar modes, α is 2.21, and with a mean phonon of 11 meV the length √(ħ/2mω) is 25.4 Å. The polaron is bound by 24.9 meV, and its mass is 0.68. With the band's anisotropy, the coupling is taken to add to the polaron's mass as α = 3.22 would in a round band. By direction and band, the masses run from about 0.13 to 2.1 or more, so one mass stands for them only roughly. Another valley at a point near k = (0.1, 0.06, 0.15), 0.08 eV further from the gap, is left out. None of these numbers for the holes counts as a value, since they rest on that soft vibration.", "The lowest vibration at Γ, at 18 cm⁻¹, is too near zero to tell whether the crystal would distort."]}, "run_times": {"this_property": ["r²SCAN+rVV10 finite-difference Γ-point phonons with their ground state (8 atoms, 48 k-points): 50 s on 16 vCPUs (Intel Xeon).", "r²SCAN DFPT permittivity and Born charges with their ground state (8 atoms, 48 k-points, 160-point k-mesh for the density and further k-points of its own for the field's response): 67 s on 16 vCPUs (Intel Xeon).", "r²SCAN+rVV10 single point with band energies, 2 runs (8 atoms, 36 k-points): 11 s (bands at 189 k-points) and 13 s (bands at 197 k-points) on 16 vCPUs (Intel Xeon).", "r²SCAN+rVV10 single point with band energies, 5 runs (8 atoms, 36 k-points): from 12 s (bands at 1 k-point) to 20 s (bands at 26 k-points) on 4 vCPUs (Intel Xeon), summing to 76 s.", "Together these used 43 vCPU-minutes."]}}